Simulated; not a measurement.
{"formula": "C16H9NO2S", "space_group": "P-1", "property": "band gap", "method": {"name": "HSE06, without phonons or spin–orbit coupling, but for the values that name the coupling", "program": "dft", "known_error": ""}, "notes": ["HSE06's band edges were sought on its k-mesh, at points where the ground state's bands lie at or near their edges, and where its own levels pointed to a narrower gap. So a place that symmetry doesn't fix is usually taken from those bands, and is only rough.", "Coordinates of k are in the reciprocal axes of the conventional cell."], "values": {"band_gap_eV": 2.96, "gap_type": "indirect", "valence_top_at": "zone-boundary point k = (0.5, 0.5, 0)", "conduction_bottom_at": "zone-boundary point k = (0, 0.5, 0)", "least_direct_gap_eV": 3.06, "least_direct_gap_at": "near k = (0.22, −0.37, 0.14)", "band_gap_with_spin_orbit_eV": 2.96}, "structure": {"cell": {"a": 8.013, "b": 8.649, "c": 9.007, "alpha": 92.31, "beta": 82.42, "gamma": 82.64}, "sites": [["C", "2i", 0.009, 0.1546, 0.2815], ["C", "2i", 0.0371, 0.7362, 0.9549], ["C", "2i", 0.0846, 0.7426, 0.8001], ["C", "2i", 0.105, 0.1648, 0.974], ["C", "2i", 0.1368, 0.6255, 0.0364], ["C", "2i", 0.1506, 0.0567, 0.2097], ["C", "2i", 0.1979, 0.0617, 0.0559], ["C", "2i", 0.2658, 0.4759, 0.2261], ["C", "2i", 0.2804, 0.4373, 0.4993], ["C", "2i", 0.3247, 0.4297, 0.0778], ["C", "2i", 0.3316, 0.3976, 0.3463], ["C", "2i", 0.3557, 0.3545, 0.6065], ["C", "2i", 0.4546, 0.2969, 0.0377], ["C", "2i", 0.4592, 0.2707, 0.3042], ["C", "2i", 0.4658, 0.8144, 0.5886], ["C", "2i", 0.4827, 0.2286, 0.562], ["H", "2i", 0.0284, 0.8489, 0.5984], ["H", "2i", 0.1454, 0.1701, 0.8546], ["H", "2i", 0.1962, 0.6669, 0.7467], ["H", "2i", 0.1809, 0.5347, 0.5318], ["H", "2i", 0.2249, 0.9759, 0.2724], ["H", "2i", 0.3082, 0.9855, 0.0009], ["H", "2i", 0.3192, 0.3875, 0.7249], ["H", "2i", 0.3685, 0.9122, 0.6254], ["H", "2i", 0.4596, 0.835, 0.3525], ["O", "2i", 0.4845, 0.7755, 0.8426], ["O", "2i", 0.4869, 0.7561, 0.0872], ["N", "2i", 0.2522, 0.5137, 0.9731], ["S", "2i", 0.1108, 0.6332, 0.234]], "relaxed_in": "r²SCAN+rVV10", "starting_structure": "a measured one from the Crystallography Open Database"}, "ground_state": {"method": "r²SCAN+rVV10", "program": "dft", "energy_above_hull_meV_per_atom": 226, "band_gap_eV": 2.38, "magnetic_order": "none"}, "notes_on_the_results": {"notes": ["Spin–orbit coupling doesn't change the gap in r²SCAN on this structure, and so is taken not to change HSE06's.", "The remaining notes are on the crystal's structure and ground state.", "Its volume ends 6% smaller than in the measured structure from which it began. The calculation leaves out thermal and zero-point expansion."]}, "run_times": {"this_property": ["HSE06 single point with band energies (58 atoms, 16 k-points, bands at 1 k-point): 59 s on 32 vCPUs (Intel Xeon).", "r²SCAN single point, 2 runs (58 atoms): 12 s (16 k-points) and 16 s (72 k-points) on 16 vCPUs.", "r²SCAN single point with band energies, 3 runs (58 atoms, 16 k-points): from 18 s (bands at 15 k-points) to 32 s (bands at 78 k-points) on 16 vCPUs (Intel Xeon), summing to 74 s.", "r²SCAN+SOC single point with band energies (58 atoms, 16 k-points, with a search for the band edges over many further k-points): 33 s on 16 vCPUs (Intel Xeon).", "Together these used 67 vCPU-minutes.", "Of these, the runs added for a study of the band edges with spin–orbit coupling (methods run: r²SCAN, r²SCAN+SOC) used 36 vCPU-minutes.", "A calculation may also rest on runs that weren't added for it."]}}